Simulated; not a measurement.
{"formula": "BaGeIrO6", "space_group": "P312", "property": "relaxed structure and formation energy", "method": {"name": "r²SCAN", "program": "dft", "known_error": "On oxides and halides in our tests, it missed measured formation enthalpies by 0.07 eV per atom and volumes by 1% on average. Its competing phases and elements may have used one too. Put on one zero, their energies agreed within 0.13 meV per atom in nine of ten, but about one magnetic run in fifty ended in another state."}, "notes": ["A learned potential took the relaxation's first steps, and DFT finished it. No distortion of lower symmetry was looked for, except any that an order of spins or orbitals brings, so the crystal may be unstable against one.", "The values with spin–orbit coupling rest on a further run, with no atom moved and the spins started along c. All the others leave it out.", "The hull is built from a list of measured and predicted phases of these elements, in the same method. Most of those were relaxed by a learned potential and then loosely by DFT, which in a few left the potential's cell as it was.", "In our tests the cohesive energies of 22 transition metals missed by 0.4 eV per atom on average, and a compound carries its elements' errors in proportion.", "Our list of phases has no other structure of this formula, so none was compared.", "Its gap is called direct or indirect in the zone of the magnetic cell, which is twice as large as the crystal's primitive cell and folds its bands.", "The magnetic orders were compared without spin–orbit coupling, which is strong on Ir, and can change which is lowest.", "r²SCAN can choose the wrong magnetic order, or give one to a crystal that really has none."], "caution": "Some of these results are doubtful; see the notes after them.", "values": {"formation_energy_eV_per_atom": -1.704, "energy_above_hull_meV_per_atom": 22, "cohesive_energy_eV_per_atom": 5.05, "band_gap_eV": 0.45, "gap_is_direct": false, "least_direct_gap_eV": 0.5, "density_g_per_cm3": 6.3, "volume_Å3_per_atom": 14.59, "magnetic_order": "antiferromagnetic", "net_moment_μB_per_formula_unit": 0.0, "formation_energy_with_spin_orbit_eV_per_atom": -1.714, "band_gap_with_spin_orbit_eV": 0.41, "dimensions_of_bonding": 3, "is_polar": false, "nearest_neighbours_Å": {"Ge–O": 1.9, "Ir–O": 1.93, "Ba–O": 2.68}, "neighbours": {"Ba": "6 O at 2.68 Å [BaO₆ octahedron, angles 78 to 102°]", "Ge": "6 O at 1.90 Å [GeO₆ octahedron, angles 80 to 98°]", "Ir": "6 O at 1.93 Å [IrO₆ octahedron, angles 79 to 98°]", "O": "1 Ge at 1.90 Å, 1 Ir at 1.93 Å (Ge–O–Ir 101°) and 1 Ba at 2.68 Å"}, "shortest_distances_of_other_pairs_Å": {"Ge–Ir": 2.95}, "lowest_mixture_of_other_formulas": [{"formula": "Ba4Ir6O19", "space_group": "I23", "share_of_atoms": 0.483, "formation_energy_eV_per_atom": -1.574, "structure_is_by_analogy": true}, {"formula": "BaGe4O9", "space_group": "P321", "share_of_atoms": 0.389, "formation_energy_eV_per_atom": -2.097, "structure_is_from": "the Materials Project"}, {"formula": "Ba3Ir2O9", "space_group": "R-3c", "share_of_atoms": 0.078, "formation_energy_eV_per_atom": -1.912, "structure_is_from": "Alexandria"}, {"formula": "O2", "space_group": "C2/m", "share_of_atoms": 0.05, "formation_energy_eV_per_atom": -0.028, "structure_is_from": "the Materials Project"}], "energy_above_that_mixture_meV_per_atom": 22}, "structure": {"cell": {"a": 5.109, "c": 5.809}, "sites": [["Ba", "1a", 0, 0, 0], ["Ge", "1d", "1/3", "2/3", 0.5], ["Ir", "1f", "2/3", "1/3", 0.5], ["O", "6l", 0.0039, 0.3833, 0.6831]], "relaxed_in": "r²SCAN", "before_relaxation": {"source": "a calculated one from the Alexandria database", "space_group": "P312", "cell": {"a": 5.197, "c": 5.836}, "sites": [["Ba", "1a", 0, 0, 0], ["Ge", "1d", "1/3", "2/3", 0.5], ["Ir", "1f", "2/3", "1/3", 0.5], ["O", "6l", 0.0033, 0.3877, 0.6862]]}}, "notes_on_the_results": {"notes": ["Through its 6 O, Ba shares corners with 6 Ge and 6 Ir. Through its 6 O, Ge shares edges with 3 Ir, and corners with 6 Ba. Through its 6 O, Ir shares edges with 3 Ge, and corners with 6 Ba.", "The formation energy is relative to bcc Ba, diamond Ge, fcc Ir and O₂ molecules.", "The magnetic order is undecided, since the states that were compared may fill their orbitals differently.", "Without a U, the gap in r²SCAN of a compound with moments on an open d shell can be several times too narrow."]}, "run_times": {"relaxation_and_ground_state": ["The learned potential PET-MAD, first guess at the structure, which DFT may not use (9 atoms): 9 s on 4 vCPUs (AMD EPYC).", "r²SCAN single point, 6 runs: from 8 s (9 atoms, 150 k-points, light settings) to 18 s (18 atoms, 75 k-points, spin-polarised, light settings) on 4 vCPUs (AMD EPYC), summing to 78 s.", "r²SCAN single point, 5 runs (spin-polarised): from 15 s (18 atoms, 96 k-points, light settings) to 31 s (18 atoms, 150 k-points) on 16 vCPUs (AMD EPYC), summing to 98 s.", "r²SCAN relaxation, 2 runs (spin-polarised): 18 s (9 atoms, 448 k-points, 6 steps) and 30 s (18 atoms, 72 k-points, 5 steps) on 16 vCPUs (AMD EPYC).", "r²SCAN single point with band energies, 4 runs (18 atoms, spin-polarised): from 9 s (48 k-points, bands at 14 k-points) to 52 s (150 k-points, bands at 176 k-points) on 16 vCPUs (AMD EPYC), summing to 2.0 min.", "r²SCAN+SOC single point with band energies (18 atoms, 48 k-points, bands at 14 k-points): 79 s on 16 vCPUs (AMD EPYC).", "Together these used 97 vCPU-minutes."]}}